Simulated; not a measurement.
{"formula": "C13H9NO6", "space_group": "P-1", "property": "refractive index and optical absorption", "method": {"name": "r²SCAN+rVV10 by independent particles, moved to HSE06's gap, without excitons, local fields, phonons or spin–orbit coupling", "program": "dft", "known_error": "In our tests on three crystals of molecules or rare-gas atoms the refractive index was 6 to 9% too high, partly because their relaxed cells are denser than the measured ones."}, "notes": ["Local fields, which are strong in a molecule or a molecular ion, would lower the index most along its bonds, and can halve the birefringence, though they hardly changed a carbonate's.", "The onsets rest on HSE06's gap, which is too narrow in such crystals, and leave out excitons, which lower a real edge and so take back much of that error, or reverse it. In our two tests, that gap lay 0.3 and 0.4 eV above the measured edge of absorption.", "Coordinates of k are in the reciprocal axes of the conventional cell.", "The remaining notes are on the crystal's structure and ground state.", "In a crystal of molecules, the gap in r²SCAN+rVV10 was typically 35 to 45% narrower than by G₀W₀ in our tests."], "structure": {"cell": {"a": 7.262, "b": 8.096, "c": 9.654, "alpha": 87.34, "beta": 76.57, "gamma": 90.73}, "sites": [["C", "2i", 0.0372, 0.4156, 0.3463], ["C", "2i", 0.0678, 0.0755, 0.1644], ["C", "2i", 0.0792, 0.1858, 0.0381], ["C", "2i", 0.076, 0.6374, 0.1083], ["C", "2i", 0.0822, 0.7491, 0.989], ["C", "2i", 0.1013, 0.4018, 0.8], ["C", "2i", 0.122, 0.5134, 0.6829], ["C", "2i", 0.1905, 0.9159, 0.3406], ["C", "2i", 0.2205, 0.0227, 0.215], ["C", "2i", 0.2136, 0.4551, 0.2556], ["C", "2i", 0.2366, 0.5625, 0.1371], ["C", "2i", 0.2614, 0.2241, 0.9396], ["C", "2i", 0.3561, 0.8661, 0.3991], ["H", "2i", 0.027, 0.3269, 0.4357], ["H", "2i", 0.0883, 0.0477, 0.6843], ["H", "2i", 0.2178, 0.7803, 0.9172], ["H", "2i", 0.262, 0.5419, 0.617], ["H", "2i", 0.3128, 0.8435, 0.5143], ["H", "2i", 0.3623, 0.0593, 0.1588], ["H", "2i", 0.3749, 0.5916, 0.0691], ["H", "2i", 0.4126, 0.7516, 0.3517], ["H", "2i", 0.4706, 0.9588, 0.3714], ["O", "2i", 0.0273, 0.8613, 0.4015], ["O", "2i", 0.1071, 0.9704, 0.7678], ["O", "2i", 0.2593, 0.3321, 0.8235], ["O", "2i", 0.3695, 0.3191, 0.4079], ["O", "2i", 0.4148, 0.1735, 0.9454], ["O", "2i", 0.4783, 0.6289, 0.8113], ["N", "2i", 0.3797, 0.3765, 0.2864]], "relaxed_in": "r²SCAN+rVV10", "starting_structure": "a measured one from the Crystallography Open Database"}, "values": {"refractive_index_at_long_wavelengths": 1.92, "electronic_permittivity": 3.82, "refractive_index_at_589_nm": 2.08, "refractive_index_at_589_nm_by_polarisation": {"at 35° from b": 1.57, "at 42° from a": 1.97, "at 48° from c": 2.71}, "birefringence_at_long_wavelengths": 0.824, "birefringence_at_589_nm": 1.144, "abbe_number": 5.5, "onset_of_direct_absorption_at_1_per_μm_eV": 3.01, "onset_above_band_gap_eV": 0.02, "onset_of_direct_absorption_at_10_per_μm_eV": 3.01, "direct_absorption_at_589_nm_per_μm": 0, "efficiency_of_an_ideal_solar_cell_0.5_μm_thick_by_direct_absorption_percent": 4.5}, "ground_state": {"method": "r²SCAN+rVV10", "program": "dft", "energy_above_hull_meV_per_atom": 345, "magnetic_order": "none"}, "notes_on_the_results": {"notes": ["Every transition is moved up by 0.68 eV, which makes the least direct gap 3.01 eV, as in HSE06. The band gap in HSE06 is 2.99 eV, and without phonons nothing is absorbed between the two.", "The transition across r²SCAN+rVV10's least direct gap, at a point near k = (0.3, −0.15, 0.57), is allowed: its Kane energy 2|p|²/m is 1.38 eV, as a mean over polarisations.", "The polarisations' onsets lie close together: their spread, from where one reaches 1 per μm to where all do, is 0.06 eV.", "Up to 10 eV, the mean ε₂, smoothed by 0.1 eV, has 7 peaks, of which the lowest in energy and the most prominent are 6.3 at 3.1 eV, 4.5 at 3.7 eV, 2.5 at 5.4 eV and 1.9 at 6.4 eV.", "The mean indices, the absorption, its onsets and the efficiency are from n and k averaged over the three principal polarisations, whose permittivities are the eigenvalues of the complex tensor. The electronic permittivity is the mean of those eigenvalues in the static limit, and so needn't be the mean index squared.", "Sunlight (AM1.5G) offers 1.9 mA/cm² above the band gap of 2.99 eV, of which a film 500 nm thick on a mirror, with no reflection at its front, absorbs 1.8. With only the radiative loss of a perfect absorber with that gap, a film's efficiency would be 4.5%.", "The remaining notes are on the crystal's structure and ground state.", "Its volume ends 8% smaller than in the measured structure from which it began. The calculation leaves out thermal and zero-point expansion."]}, "run_times": {"this_property": ["HSE06 single point with band energies (58 atoms, 24 k-points, bands at 6 k-points): 65 s on 32 vCPUs (Intel Xeon).", "r²SCAN+rVV10 single point with independent-particle optics (58 atoms, 36 k-points, 238 bands, k·p interpolation between the k-points): 71 s on 16 vCPUs (Intel Xeon).", "r²SCAN+rVV10 single point with independent-particle optics (58 atoms, 36 k-points, 1 k-point for the optics, 75 empty bands): 42 s on 16 vCPUs (Intel Xeon).", "Together these used 65 vCPU-minutes."]}}